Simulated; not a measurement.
{"formula": "LiAg2US4", "space_group": "P2/m", "property": "effective masses", "method": {"name": "r²SCAN without spin–orbit coupling or phonons, as the bare bands' conductivity masses, averaged over each edge's carriers at 300 K", "program": "The DFT code and BoltzTraP2 26.3.1"}, "notes": ["A carrier's mass is the harmonic mean over directions.", "The distance to the next band is the least at one k-point, among the states within 0.1 eV of the edge.", "The moments are held in their order, which a real crystal may have lost at 300 K. Another order, even of nearly the same energy, can halve or double a heavy mass.", "In reality an actinide's 5f bands are much changed by spin–orbit coupling and by correlation, which are left out, so the figures for any edge that is made of them are only a rough guide.", "The remaining notes are on the crystal's structure and ground state.", "A partly filled 5f shell has several states in r²SCAN, and a calculation can end in one that is up to 0.1 eV per atom above the lowest, with another gap and another ranking of the magnetic orders.", "The ground state's moments on uranium are the spins alone, without the orbital moments that spin–orbit coupling brings. The real moments on uranium, and their order, may be quite different, or they may vanish.", "r²SCAN puts the filled 5f levels of uranium too high and the empty ones too low, so the real gap may be much wider than r²SCAN's.", "The ground state's two gaps alone don't show whether spin–orbit coupling has inverted the bands.", "With spin–orbit coupling a gap in r²SCAN is usually too narrow, unless the bands are inverted, so it needn't be nearer the real one than the gap without.", "r²SCAN can choose the wrong magnetic order, or give one to a crystal that really has none."], "caution": "Some of these results are doubtful; see the notes after them.", "values": {"electron_mass_mₑ": 4.6, "electron_masses_by_direction_mₑ": {"at 17° from a": 2.9, "at 17° from the normal to the ab plane": 4.8, "along b": 11}, "electron_density_of_states_mass_mₑ": 3.9, "effective_density_of_conduction_states_at_300_K_per_cm3": 1.9e+20, "distance_to_the_next_conduction_band_of_its_spin_eV": 0.04, "hole_mass_mₑ": 0.55, "hole_masses_by_direction_mₑ": {"at 19° from a": 0.28, "along b": 1.0, "at 19° from the normal to the ab plane": 1.1}, "hole_density_of_states_mass_mₑ": 0.69, "effective_density_of_valence_states_at_300_K_per_cm3": 1.4e+19, "distance_to_the_next_valence_band_of_its_spin_eV": 0.4}, "structure": {"cell": {"a": 6.313, "b": 4.037, "c": 6.53, "beta": 107.36}, "sites": [["Li", "1a", 0, 0, 0], ["Ag", "1e", 0.5, 0.5, 0], ["Ag", "1g", 0.5, 0, 0.5], ["U", "1f", 0, 0.5, 0.5], ["S", "2m", 0.2289, 0, 0.7387], ["S", "2n", 0.2373, 0.5, 0.2449]], "relaxed_in": "r²SCAN", "starting_structure": "a calculated one from the Alexandria database"}, "ground_state": {"method": "r²SCAN", "program": "dft", "energy_above_hull_meV_per_atom": 25, "magnetic_order": "antiferromagnetic"}, "notes_on_the_results": {"notes": ["Spin–orbit coupling, which is left out, takes much of r²SCAN's gap, so the real masses may be far from these, and even several times lighter.", "The gap of these bands, 0.26 eV, is well under HSE06's, 1.04, so a light band's mass is probably too light.", "The magnetic cell is twice as large as the crystal's primitive cell. That folds the bands, so the next band can be the same one, brought from another wavevector."], "on_the_method": {"known_error": "We have no test on magnets or on bands as narrow as its electrons', whose masses depend strongly on the functional, and whose real carriers often hop as small polarons."}}, "run_times": {"this_property": ["r²SCAN single point with band energies, 6 runs (16 atoms, 294 k-points, spin-polarised): from 59 s (bands at 267 k-points) to 1.9 min (bands at 320 k-points) on 16 vCPUs (Intel Xeon), summing to 8.6 min.", "BoltzTraP2, band interpolation and Boltzmann transport (16 atoms, 8 bands, 734 irreducible k-points): 45 s on 4 vCPUs (AMD EPYC).", "Together these used 2.3 vCPU-hours."]}}